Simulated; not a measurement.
{"formula": "KCrVCl6", "space_group": "P-31c", "property": "band gap and magnetic moments under pressure", "method": {"name": "r²SCAN+U+rVV10 (U = 1 eV on Cr and 1 eV on V), from cells of slightly less and more volume with the shape and atoms relaxed, at 0 K", "program": "dft", "known_error": "In our tests of r²SCAN on nine mostly stiff crystals without moments, the gap's dE/d ln V was on average 1.0 eV from the measured one and its dE/dP 7 meV per GPa, though a soft crystal's error per GPa can be many times that, and those tests say nothing of a magnet's slopes."}, "notes": ["The remaining notes are on the crystal's structure and ground state.", "In our tests on five chlorides and bromides, the gap in r²SCAN with a U was up to 1.5 eV too narrow.", "r²SCAN+U+rVV10 can choose the wrong magnetic order, or give one to a crystal that really has none."], "caution": "Some of these results are doubtful; see the notes after them.", "values": {"gap_slope_with_pressure_meV_per_GPa": 2.6, "gap_slope_with_log_volume_eV": -0.06, "least_direct_gap_slope_with_log_volume_eV": -0.06, "log_moment_slope_with_log_volume": 0.04, "hydrostatic_bulk_modulus_GPa": 21.4}, "structure": {"cell": {"a": 6.268, "c": 13.672}, "sites": [["K", "2b", 0, 0, 0], ["Cr", "2c", "1/3", "2/3", 0.25], ["V", "2d", "2/3", "1/3", 0.25], ["Cl", "12i", 0.0134, 0.3699, 0.1504]], "relaxed_in": "r²SCAN+U+rVV10 (U = 1 eV on Cr and 1 eV on V)", "starting_structure": "a calculated one from the Alexandria database"}, "ground_state": {"method": "r²SCAN+U+rVV10", "program": "dft", "energy_above_hull_meV_per_atom": 12, "band_gap_eV": 1.05, "magnetic_order": "ferromagnetic", "kind_of_order_is_decided_in_this_method": false}, "notes_on_the_results": {"notes": ["With 2% less and more volume (steps of 0.02 in ln V), and the shape and atoms relaxed, in the same magnetic order, the pressure changes by +0.44 and −0.41 GPa, which is a bulk modulus of 21.4 GPa. Each 1% of volume changes a by 0.11% and c by 0.79%.", "The r²SCAN+U+rVV10 gap changes by 0 meV when squeezed and by −2 meV when stretched, so dE/d ln V is −0.06 eV and dE/dP is 2.6 meV per GPa. The two sides differ, so that slope is rough.", "The gap stays direct, so the least direct gap has nearly the same slope.", "The integral of the spin density's size, which is 0.72 μB per atom, changes by −0.09% when squeezed and by +0.09% when stretched, so d ln m/d ln V is 0.04. The net moment doesn't change.", "A slope of under 1 eV in the volume is within the method's error, so even its sign is unsure.", "The remaining notes are on the crystal's structure and ground state.", "The magnetic order is undecided, since the lowest states are too close to rank with confidence."]}, "run_times": {"this_property": ["r²SCAN+U+rVV10 relaxation in a fixed cell, 7 runs (18 atoms, 108 k-points, spin-polarised): from 27 s (2 steps) to 65 s (3 steps) on 16 vCPUs (Intel Xeon), summing to 4.4 min.", "r²SCAN+U+rVV10 single point with band energies, 3 runs (18 atoms, 108 k-points, bands at 18 k-points, spin-polarised): 13 to 29 s each on 16 vCPUs, summing to 63 s.", "Together these used 87 vCPU-minutes."]}}